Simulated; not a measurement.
{"formula": "C12H8CdI2N4O", "space_group": "P2_1", "property": "band gap under pressure", "method": {"name": "r²SCAN+rVV10, from cells of slightly less and more volume with the shape and atoms relaxed, at 0 K", "program": "dft", "known_error": "In our tests of r²SCAN on nine mostly stiff crystals without moments, the gap's dE/d ln V was on average 1.0 eV from the measured one and its dE/dP 7 meV per GPa, though a soft crystal's error per GPa can be many times that."}, "notes": ["Its molecules, chains or layers are only weakly bound to one another, so the modulus, and any slope per GPa, is rough.", "The slopes leave out spin–orbit coupling, which can change them.", "The remaining notes are on the crystal's structure and ground state.", "The gap in r²SCAN+rVV10 is typically 20 to 30% too narrow, by our tests.", "With spin–orbit coupling a gap in r²SCAN+rVV10 is usually too narrow, so it needn't be nearer the real one than the gap without."], "caution": "Some of these results are doubtful; see the notes after them.", "values": {"gap_slope_with_pressure_meV_per_GPa": -31.8, "gap_slope_with_log_volume_eV": 0.39, "least_direct_gap_slope_with_log_volume_eV": 0.77, "hydrostatic_bulk_modulus_GPa": 12.2}, "structure": {"cell": {"a": 6.912, "b": 14.027, "c": 8.768, "beta": 112}, "sites": [["Cd", "2a", 0.0517, -0.0014, 0.4938], ["C", "2a", 0.0199, 0.7558, 0.1356], ["C", "2a", 0.0524, 0.813, 0.2711], ["C", "2a", 0.086, 0.2941, 0.0207], ["C", "2a", 0.1141, 0.2358, 0.1629], ["C", "2a", 0.1225, 0.4388, 0.8915], ["C", "2a", 0.159, 0.3875, 0.0348], ["C", "2a", 0.2063, 0.1976, 0.4128], ["C", "2a", 0.3007, 0.2017, 0.5902], ["C", "2a", 0.3585, 0.1188, 0.8287], ["C", "2a", 0.4144, 0.28, 0.6736], ["C", "2a", 0.477, 0.1933, 0.9229], ["C", "2a", 0.4966, 0.7752, 0.156], ["O", "2a", 0.2244, 0.2686, 0.3169], ["N", "2a", 0.0166, 0.4031, 0.7416], ["N", "2a", 0.0388, 0.1509, 0.1645], ["N", "2a", 0.0988, 0.1265, 0.3266], ["N", "2a", 0.271, 0.1228, 0.6655], ["H", "2a", 0.0781, 0.6833, 0.1516], ["H", "2a", 0.1373, 0.7865, 0.3946], ["H", "2a", 0.1767, 0.5115, 0.8966], ["H", "2a", 0.2417, 0.4198, 0.1537], ["H", "2a", 0.3326, 0.0535, 0.8847], ["H", "2a", 0.4076, 0.8346, 0.0849], ["H", "2a", 0.4314, 0.3424, 0.6066], ["H", "2a", 0.4544, 0.6871, 0.9442], ["I", "2a", 0.2681, 0.8583, 0.7173], ["I", "2a", 0.3387, 0.5511, 0.5148]], "relaxed_in": "r²SCAN+rVV10", "starting_structure": "a measured one from the Crystallography Open Database"}, "ground_state": {"method": "r²SCAN+rVV10", "program": "dft", "energy_above_hull_meV_per_atom": 259, "band_gap_eV": 2.14, "band_gap_with_spin_orbit_eV": 1.94, "magnetic_order": "none"}, "notes_on_the_results": {"notes": ["With 2% less and more volume (steps of 0.02 in ln V), and the shape and atoms relaxed, the pressure changes by +0.26 and −0.22 GPa, which is a bulk modulus of 12.2 GPa. Each 1% of volume changes a by 0.58%, b by 0.31% and c by 0.24%, and the angles too.", "The r²SCAN+rVV10 gap changes by −9 meV when squeezed and by +6 meV when stretched, so dE/d ln V is 0.39 eV and dE/dP is −31.8 meV per GPa.", "The least direct gap changes by −19 meV when squeezed and by +12 meV when stretched, so its dE/d ln V is 0.77 eV and its dE/dP is −63.6 meV per GPa. The two sides differ, so that slope is rough.", "A slope of under 1 eV in the volume is within the method's error, so even its sign is unsure.", "The remaining notes are on the crystal's structure and ground state.", "The ground state's band edges weren't searched for again with spin–orbit coupling, so its gap with that may be too wide."]}, "run_times": {"this_property": ["r²SCAN+rVV10 relaxation in a fixed cell, 9 runs (56 atoms, 60 k-points): from 86 s (5 steps) to 7.2 min (9 steps) on 16 vCPUs, summing to 36 min.", "r²SCAN+rVV10 single point with band energies, 3 runs (56 atoms, 12 k-points): from 57 s to 1.7 min (both of those: bands at 48 k-points) on 16 vCPUs (Intel Xeon), summing to 3.7 min.", "Together these used 11 vCPU-hours."]}}